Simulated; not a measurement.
{"formula": "TlNpS2F", "space_group": "P2_1/m", "property": "band gap", "method": {"name": "HSE06, without phonons or spin–orbit coupling", "program": "dft", "known_error": "We have no test on such magnets, and in our tests on four magnetic dioxides of actinides HSE06 missed the measured gap by 0.3 eV on average."}, "notes": ["The least direct gap is taken within one spin.", "Spin–orbit coupling, which is left out, may narrow this gap.", "In our tests on 202 insulators with thallium, it took 0.15 eV off the gap in the median, and up to 1.0.", "HSE06 with spin–orbit coupling isn't set up here for magnets.", "Coordinates of k are in the reciprocal axes of the conventional cell.", "The remaining notes are on the crystal's structure and ground state.", "A partly filled 5f shell has several states in r²SCAN, and a calculation can end in one that is up to 0.1 eV per atom above the lowest, with another gap and another ranking of the magnetic orders.", "The ground state's moments on neptunium are the spins alone, without the orbital moments that spin–orbit coupling brings. The real moments on neptunium, and their order, may be quite different, or they may vanish.", "r²SCAN puts the filled 5f levels of neptunium too high and the empty ones too low, so the real gap may be much wider than r²SCAN's.", "r²SCAN+rVV10 can choose the wrong magnetic order, or give one to a crystal that really has none."], "caution": "The crystal's structure or ground state is in some doubt; see the notes after the results.", "structure": {"cell": {"a": 7.798, "b": 4.025, "c": 8.568, "beta": 106.58}, "sites": [["Tl", "2e", 0.2298, 0.25, 0.311], ["Np", "2e", 0.3186, 0.25, 0.817], ["S", "2e", 0.6499, 0.25, 0.3776], ["S", "2e", 0.6826, 0.25, 0.9648], ["F", "2e", 0.0377, 0.25, 0.7366]], "relaxed_in": "r²SCAN+rVV10", "starting_structure": "a calculated one from the Alexandria database"}, "values": {"band_gap_eV": 2.1, "gap_type": "indirect", "valence_top_at": "zone-boundary point k = (0.5, 0, −0.5)", "conduction_bottom_at": "zone-boundary point k = (0, 0.5, 0)", "least_direct_gap_eV": 2.22, "least_direct_gap_at": "zone-boundary point k = (0.5, 0, −0.5)", "band_gap_with_spin_orbit_eV": null}, "ground_state": {"method": "r²SCAN+rVV10", "program": "dft", "energy_above_hull_meV_per_atom": 101, "band_gap_eV": 1.01, "magnetic_order": "ferromagnetic", "kind_of_order_is_decided_in_this_method": false}, "notes_on_the_results": {"notes": ["Both edges belong to the majority spin.", "The remaining notes are on the crystal's structure and ground state.", "The magnetic order is undecided, since the states that were compared may fill their orbitals differently."]}, "run_times": {"this_property": ["HSE06 single point with band energies, 2 runs (10 atoms, 45 k-points, bands at 13 k-points, spin-polarised): 4.8 to 6.1 min each on 16 vCPUs (AMD EPYC).", "PBEsol+U single point, 2 runs (10 atoms, 12 k-points, spin-polarised): 6 to 12 s each on 4 vCPUs (AMD EPYC).", "PBEsol+U search for the lowest filling of the orbitals (10 atoms, 12 k-points, spin-polarised, light settings): 37 s on 4 vCPUs (AMD EPYC).", "Together these used 3.0 vCPU-hours."]}}